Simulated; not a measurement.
{"formula": "SiS2", "space_group": "Ibam", "property": "spin–orbit splittings at the band edges", "method": {"name": "r²SCAN with spin–orbit coupling", "program": "dft", "known_error": "In our tests on 11 semiconductors with no atom heavier than tellurium, r²SCAN's split-off energies were typically 5% under the measured ones (in Carrier and Wei, arXiv:cond-mat/0403409), while its gaps are usually too narrow, and its spin splittings have had only one test against measurement (Sakano et al., arXiv:1205.3005)."}, "notes": ["The bands, and so the gap, were made self-consistent with spin–orbit coupling, with no atom moved.", "The crystal has an inversion, which with time reversal keeps every level twofold, so no band's spins are split.", "Coordinates of k are in the reciprocal axes of the conventional cell.", "The remaining notes are on the crystal's structure and ground state.", "The crystal lies 7 meV per atom above another structure of this formula, one from the Materials Project in space group P2_1/c, whose strongest bonds, judged by their lengths, form layers.", "A real form can lie above another if it is made at high pressure or temperature. DFT can also misrank two forms, as r²SCAN puts rutile above anatase, and hcp Co above bcc.", "The gap in r²SCAN+rVV10 is typically 20 to 30% too narrow, by our tests."], "caution": "The crystal's structure or ground state is in some doubt; see the notes after the results.", "values": {"r²SCAN_gap_without_the_coupling_eV": 3.13, "r²SCAN_gap_with_the_coupling_eV": 3.13, "valence_top_at": "near k = (0.55, 0, 0)", "conduction_bottom_at": "near k = (0, 0.99, 0.17)", "valence_spin_splitting_meV": 0, "valence_spin_splitting_coefficient_α_eV_Å": 0, "conduction_spin_splitting_meV": 0, "conduction_spin_splitting_coefficient_α_eV_Å": 0}, "structure": {"cell": {"a": 5.537, "b": 9.542, "c": 5.524}, "sites": [["Si", "4a", 0, 0, 0.25], ["S", "8j", 0.211, 0.1185, 0]], "relaxed_in": "r²SCAN+rVV10", "starting_structure": "a calculated one from the Alexandria database"}, "ground_state": {"method": "r²SCAN+rVV10", "program": "dft", "energy_above_hull_meV_per_atom": 7, "magnetic_order": "none"}, "notes_on_the_results": {"notes": ["Without the coupling, neither edge is a threefold level that lies clear of the other bands, so no split-off energy is given.", "The remaining notes are on the crystal's structure and ground state.", "The crystal's relaxation moved far from the starting structure."]}, "run_times": {"this_property": ["r²SCAN single point, 2 runs (6 atoms): 3 s (72 k-points) and 5 s (245 k-points) on 4 vCPUs (Intel Xeon).", "r²SCAN single point with band energies, 2 runs (6 atoms, 72 k-points): 2 s (bands at 18 k-points) and 4 s (bands at 97 k-points) on 4 vCPUs (AMD EPYC).", "r²SCAN+SOC single point with band energies (6 atoms, 72 k-points, with a search for the band edges): 16 s on 16 vCPUs (AMD EPYC).", "Together these used 5.2 vCPU-minutes."]}}